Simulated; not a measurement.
{"formula": "HfCrAl", "space_group": "Imma", "property": "band gap", "method": {"name": "HSE06, without phonons or spin–orbit coupling", "program": "dft", "known_error": "In our tests HSE06 closed several narrow gaps, of up to 0.3 eV, and an optical one of 0.75 eV. A zero can also be false where the real crystal has a lower symmetry."}, "notes": ["The remaining notes are on the crystal's structure and ground state.", "r²SCAN puts the magnetic metals Cr, Fe and Co too low in energy beside many of their compounds, so one that has been made can seem unstable, most of all where that element is among its competing phases.", "r²SCAN can give a metal moments that are too large, or that the real one lacks, and can choose the wrong order.", "r²SCAN's large moments on Cr made several metals' volumes over 5% too large in our tests."], "caution": "The crystal's structure or ground state is in some doubt; see the notes after the results.", "values": {"band_gap_eV": 0.0}, "structure": {"cell": {"a": 5.187, "b": 5.304, "c": 7.4}, "sites": [["Hf", "4e", 0, 0.25, 0.6215], ["Cr", "4c", 0.25, 0.25, 0.25], ["Al", "4a", 0, 0, 0]], "relaxed_in": "r²SCAN", "starting_structure": "a calculated one from the Alexandria database"}, "ground_state": {"method": "r²SCAN", "program": "dft", "energy_above_hull_meV_per_atom": 47, "band_gap_eV": 0.0, "band_gap_with_spin_orbit_eV": 0.0, "magnetic_order": "antiferromagnetic"}, "notes_on_the_results": {"notes": ["The remaining notes are on the crystal's structure and ground state.", "In its magnetic order, a distortion strains the crystal by up to 0.6% and shifts atoms by up to 0.01 Å, which is averaged out in the structure that is given."]}, "run_times": {"this_property": ["HSE06 single point with band energies (12 atoms, 81 k-points, bands at 15 k-points, spin-polarised): 3.5 min on 16 vCPUs (Intel Xeon).", "HSE06 single point (12 atoms, 81 k-points, spin-polarised): 77 s on 16 vCPUs (Intel Xeon).", "Together these used 76 vCPU-minutes."]}}